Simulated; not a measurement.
{"formula": "Fe2Pd8Bi", "space_group": "C2/m", "property": "electric field gradients and quadrupole couplings", "method": {"name": "r²SCAN", "program": "our DFT code", "known_error": "In our tests on 74 crystals, none a known magnet or with a U, 83 quadrupole couplings lay typically 10% from the measured ones, but small ones can be far off, and in four salts with nearly degenerate d orbitals Fe's Mössbauer splittings were mostly 1.6 to 3 times too large."}, "notes": ["The gradients are for atoms at rest. Vzz is the tensor's principal value of largest size. A coupling is the size of eQVzz/h, for the isotope's tabulated quadrupole moment Q (Stone, IAEA, INDC(NDS)-0833, 2021, and for Bi arXiv:2503.19488). A site's number counts its element's sites in the structure's order. The gradients are calculated with harder PAW data than usual, which can change the gradients at elements other than Bi by about a tenth.", "Spin–orbit coupling is left out, which can move the gradients at and beside Bi. In our tests it moved some heavy elements' by next to nothing, and Bi's in Bi₂Se₃ by over half.", "The gradients are those of the magnetic state, whose order, uneven filling of the orbitals or slight distortion can give a site a gradient or an asymmetry that the structure's symmetry forbids. Where it makes a site's atoms differ, the largest is given. An NQR line leaves out the hyperfine field of that order, which would split it.", "The remaining notes are on the crystal's structure and ground state.", "r²SCAN puts the magnetic metals Cr, Fe and Co too low in energy beside many of their compounds, so one that has been made can seem unstable, most of all where that element is among its competing phases.", "r²SCAN can give a metal moments that are too large, or that the real one lacks, and can choose the wrong order."], "caution": "Some of these results are doubtful; see the notes after them.", "values": {"sites": {"Fe": {"Vzz_1e21_V_per_m2": -1.58, "asymmetry": 0.16}, "Pd1": {"Vzz_1e21_V_per_m2": 2.43, "asymmetry": 0.44, "isotope": "105Pd", "quadrupole_coupling_size_MHz": 38.8, "highest_NQR_line_MHz": 11.2}, "Pd2": {"Vzz_1e21_V_per_m2": 2.62, "asymmetry": 0.85, "isotope": "105Pd", "quadrupole_coupling_size_MHz": 41.8, "highest_NQR_line_MHz": 11.3}, "Pd3": {"Vzz_1e21_V_per_m2": -5.95, "asymmetry": 0.53, "isotope": "105Pd", "quadrupole_coupling_size_MHz": 95.0, "highest_NQR_line_MHz": 27.2}, "Pd4": {"Vzz_1e21_V_per_m2": -4.56, "asymmetry": 0.87, "isotope": "105Pd", "quadrupole_coupling_size_MHz": 72.7, "highest_NQR_line_MHz": 19.7}, "Bi": {"Vzz_1e21_V_per_m2": -22.7, "asymmetry": 0.19, "Vzz_axis": "at 21° to its shortest bond (to Pd)", "isotope": "209Bi", "quadrupole_coupling_size_MHz": 232, "highest_NQR_line_MHz": 38.5}}}, "structure": {"cell": {"a": 13.991, "b": 4.032, "c": 6.29, "beta": 106.64}, "sites": [["Fe", "4i", 0.2786, 0, 0.347], ["Pd", "4i", 0.1027, 0, 0.4729], ["Pd", "4i", 0.1831, 0, 0.924], ["Pd", "4i", 0.3437, 0, 0.7735], ["Pd", "4i", 0.4543, 0, 0.274], ["Bi", "2a", 0, 0, 0]], "relaxed_in": "r²SCAN", "starting_structure": "a calculated one from the Alexandria database"}, "ground_state": {"method": "r²SCAN", "program": "our DFT code", "energy_above_hull_meV_per_atom": 20, "magnetic_order": "ferromagnetic"}, "notes_on_the_results": {"notes": ["By Löwdin's projections, Bi's p orbital along the axis of Vzz holds 1.09 electrons, and the two across it 1.05 each on average. These counts move charge from anions to cations, so they compare only between sites with like neighbours, and to about 0.03 electron. In our tests an imbalance of under 0.2 electron followed the gradient poorly.", "The gradient at Pd1, Pd2, Pd3 and Pd4 is what is left of large parts that cancel. In our repeats of gradients over 0.3 × 10²¹ V/m² that passed our other checks, our DFT code's and VASP's sizes differed by over a quarter at 3 of 36 sites of Pd and 12 of 55 of Pt.", "At Fe, Pd1, Pd2, Pd3 and Pd4, a coarser mesh of k-points may change the gradient by up to a quarter, or by 0.04 × 10²¹ V/m² where it is small.", "Where the asymmetry is near 1, Vzz's sign and axis say little."]}, "run_times": {"this_property": ["Our DFT code, r²SCAN single point with electric field gradients, 2 runs (11 atoms, spin-polarised, 800 eV cutoff): 2.2 min (576 k-points) and 5.6 min (1,250 k-points) on 16 vCPUs.", "Our DFT code, r²SCAN single point (11 atoms, 576 k-points, spin-polarised): 2.3 min on 16 vCPUs (Intel Xeon).", "Together these used 2.7 vCPU-hours."]}}